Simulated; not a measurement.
{"material": "amorphous SiO₂/largely crystalline HfO₂ with an oxide layer of 50% Ho and 50% Tl", "family": "dipole layers between amorphous silica and largely crystalline hafnia", "design": {"dopant": "Ho", "codopant": "Tl", "share": 50}, "added_cations_1e14_per_cm2": {"Ho": 3.63, "Tl": 3.63}, "method": "Learned potentials made this structure. NEP89 quenched the two films, and PET-MAD relaxed them, and then, with every mass set to 25 u, melted the middle of the stack at 5000 K, held it at 3200 K for 4.5 ps, cooled it to 1400 K in 9 ps and then to 100 K, and relaxed it. r²SCAN in our DFT code at 500 eV (PAW, Γ point, dipole correction) then relaxed it for up to 12 steps, towards 0.12 eV/Å. Atoms tagged 0 stayed where the potentials put them, and those tagged 2 moved as one body. The undoped stacks' and crystalline oxides' values were calculated beforehand in our DFT code, with the same PAW files. A threshold shift is the vacuum step of a blank, which is the same stack with a layer of HfO₂, less this stack's. The learned potential is poor for open 4f shells, so it melted Y in place of Ho, and only the DFT relaxation tells the two apart. There Ho is trivalent, with its 4f electrons held in the core, so their levels are left out of the gap.", "check_against_measurements": "This method missed its check: for six elements, differences between mean shifts were 0.32 V off, where 0.25 was allowed and predicting no change gives 0.44. That supports a large change's direction, and not its size. The other quantities are unchecked. No measured shift was compared for Ho. No measured shift was compared for Tl.", "limits": "There is no silicon channel, gate metal or fixed charge, and the layer was put at the interface by hand. The potentials have no explicit long-range electrostatics. PET-MAD's energies favour large dipoles more than r²SCAN's do, so it probably exaggerates differences between layers. The slab's free faces can set its gap. The melt's height is fixed by an assumed volume for each oxide, which the added thickness mostly repeats.", "note": "This is one small glass. Its step scatters from glass to glass by 0.6 to 1.2 V, depending on the layer, so only the mean of many is a prediction. A state's shares are as our DFT code divides it among the atoms, and another division would give other shares.", "caution": "Some of these results are doubtful; see the notes after them.", "zero_of_the_shifts": "The blank only adds HfO₂ to HfO₂, which should shift nothing, yet its vacuum step lies 0.26 ± 0.05 V from that of the stack with no layer, for an unknown cause. So the zero of these shifts is unsure by about that much, and those from the blank were mostly more negative than the measured ones.", "threshold_shift_of_all_cells_V": {"mean": -0.807, "standard_error": 0.076, "cells": 126, "mean_from_the_stack_with_no_layer": -0.536}, "r2SCAN": {"vacuum_step_hafnia_less_silica_eV": -0.223, "slab_gap_eV": 3.872, "highest_filled_state_shares": {"O": 0.66, "Si": 0.0, "Hf": 0.04, "Tl": 0.27, "Ho": 0.02}, "lowest_empty_state_shares": {"O": 0.35, "Si": 0.02, "Hf": 0.14, "Tl": 0.48, "Ho": 0.01}, "threshold_shift_V": -1.48, "largest_force_left_eV_per_angstrom": 0.049, "dopants": {"Ho": {"effective_coordination_number": 5.46, "oxygen_bond_angstrom": 2.249, "share_of_its_oxygens_on_Si": 0.32, "share_of_its_oxygens_on_Hf": 0.82}, "Tl": {"effective_coordination_number": 3.59, "oxygen_bond_angstrom": 2.598, "share_of_its_oxygens_on_Si": 0.64, "share_of_its_oxygens_on_Hf": 0.36}}, "Si_O_Si_bridges": 43, "oxygens_on_one_Si": 10, "O_O_bonds": 0}, "structure_from_the_learned_potentials": {"cell_angstrom": [10.5, 10.5, 29.0], "elements": "O O O O O Si Si Si Si O Si Si O O O O O O O O Si Si O O Si Si O O O O Si O O Si Si O O Si O O Si Si Si Si O Si O O O O O O Si Si O O O Si O O O O O Si O O O O O Si O O Hf O Hf Hf Hf Hf O O O O O O O O O O O Hf O O O O O O O O O O O O O O Hf Hf Hf O O O O O Hf Hf Hf O O O O O Hf Hf Hf Hf Hf Hf O Hf O Hf Hf O O O O O Hf Hf O O Hf O O O Tl Ho Ho O O O O O Ho O Ho Tl O Tl Tl O", "tags": "0110100111100100111001010110001111000011111110111000011100000000001110012211112111212112212221211212122112122121212112121221222211221111212221121111111111111111", "positions_angstrom": [[1.5, 6.109, 8.551], [0.115, 1.852, 11.53], [9.226, 10.055, 12.064], [9.453, 1.032, 5.224], [2.007, 7.832, 12.061], [4.208, 8.184, 6.229], [9.647, 2.476, 6.019], [9.168, 5.836, 11.272], [2.118, 8.9, 10.901], [3.605, 9.396, 10.381], [7.134, 4.332, 9.503], [3.072, 6.487, 8.418], [7.533, 4.379, 7.92], [7.982, 6.462, 12.156], [8.498, 3.562, 5.606], [2.8, 2.696, 7.543], [2.105, 1.598, 9.754], [3.91, 4.425, 11.154], [8.256, 0.36, 14.374], [9.347, 2.106, 7.582], [7.524, 4.675, 6.334], [1.674, 1.383, 11.315], [7.769, 8.031, 7.663], [3.866, 4.052, 13.769], [6.704, 9.218, 7.693], [0.331, 7.239, 8.917], [7.014, 8.888, 13.14], [3.265, 4.152, 5.459], [8.193, 6.123, 5.95], [9.105, 8.671, 5.423], [3.964, 3.333, 12.346], [5.42, 2.61, 12.274], [9.203, 0.639, 9.712], [6.406, 1.936, 11.182], [9.963, 10.041, 5.736], [0.976, 9.902, 5.216], [5.645, 8.907, 6.508], [2.952, 1.328, 8.408], [5.763, 0.481, 10.882], [2.318, 5.818, 14.979], [8.457, 9.589, 13.447], [4.735, 5.807, 10.793], [9.238, 0.962, 11.302], [3.816, 5.226, 14.881], [9.741, 6.733, 9.988], [2.338, 2.895, 5.987], [7.927, 1.809, 11.737], [3.691, 6.652, 9.888], [8.476, 4.564, 10.415], [3.351, 7.867, 7.582], [0.69, 3.065, 5.854], [9.98, 10.101, 7.358], [4.397, 5.188, 6.097], [4.9, 10.149, 9.796], [5.886, 9.097, 9.086], [4.919, 6.432, 14.71], [5.934, 4.643, 5.894], [2.359, 10.478, 5.831], [3.961, 5.355, 7.666], [3.424, 9.337, 5.409], [2.252, 0.192, 7.463], [2.692, 1.472, 5.237], [4.458, 0.77, 8.672], [8.807, 7.499, 6.556], [10.143, 7.243, 7.419], [4.354, 6.725, 5.482], [1.172, 8.487, 9.579], [10.388, 5.514, 12.244], [6.532, 2.855, 9.842], [9.003, 0.622, 8.139], [7.481, 0.161, 7.71], [6.017, 5.431, 9.852], [3.947, 4.935, 23.355], [5.097, 3.184, 23.78], [7.698, 8.473, 19.636], [5.314, 3.537, 17.555], [6.606, 7.01, 13.46], [0.064, 10.369, 18.409], [10.346, 3.193, 23.784], [1.413, 10.238, 20.1], [3.387, 7.216, 18.111], [1.72, 3.177, 19.981], [2.654, 3.191, 23.731], [1.126, 8.579, 18.048], [5.417, 4.935, 21.966], [9.414, 4.591, 18.952], [9.622, 3.117, 15.929], [5.416, 8.437, 21.963], [10.343, 10.192, 23.779], [5.267, 10.245, 18.013], [7.901, 10.191, 23.729], [7.943, 8.44, 21.772], [5.418, 1.438, 21.961], [6.586, 10.241, 20.177], [2.652, 10.188, 23.726], [9.122, 10.028, 19.754], [1.647, 5.12, 17.767], [2.696, 1.443, 21.771], [9.584, 9.932, 16.684], [2.694, 8.442, 21.767], [9.502, 8.498, 14.126], [5.094, 10.187, 23.776], [5.091, 6.685, 23.778], [6.925, 3.087, 19.964], [8.998, 7.994, 16.26], [1.282, 10.193, 22.253], [2.768, 1.372, 19.496], [7.945, 4.939, 21.774], [10.342, 6.69, 23.78], [6.157, 8.469, 18.38], [7.9, 6.694, 23.729], [8.749, 7.65, 18.189], [6.535, 3.187, 22.254], [7.884, 1.254, 19.634], [1.285, 3.194, 22.255], [3.804, 10.007, 19.399], [6.933, 6.689, 20.22], [7.946, 1.443, 21.773], [4.344, 1.76, 18.237], [7.904, 3.191, 23.731], [2.578, 4.983, 19.542], [3.944, 8.436, 23.352], [9.195, 8.44, 23.357], [7.66, 4.935, 19.512], [6.531, 6.687, 22.255], [9.198, 4.94, 23.358], [2.65, 6.692, 23.722], [3.95, 1.437, 23.355], [1.668, 6.712, 20.199], [1.738, 6.997, 16.733], [6.533, 10.188, 22.254], [0.166, 8.442, 21.967], [4.34, 4.38, 19.196], [6.984, 0.764, 17.888], [7.256, 7.36, 15.51], [9.406, 1.671, 18.376], [9.198, 1.442, 23.358], [2.503, 8.433, 19.541], [0.168, 1.446, 21.968], [2.696, 4.937, 21.769], [1.28, 6.691, 22.251], [1.617, 10.311, 11.606], [6.587, 2.858, 16.206], [0.166, 4.941, 21.965], [0.396, 3.805, 9.374], [8.259, 1.446, 16.203], [0.204, 3.422, 17.739], [4.775, 9.318, 16.397], [5.192, 6.606, 12.085], [4.212, 4.644, 16.344], [10.374, 6.637, 15.952], [1.485, 1.304, 17.978], [0.809, 7.016, 13.659], [1.879, 8.351, 15.251], [5.449, 7.028, 16.942], [3.999, 9.455, 14.175], [2.725, 2.258, 12.185], [8.079, 4.479, 14.921], [0.88, 0.086, 14.865], [6.569, 5.173, 17.826]]}, "structure_after_r2SCAN": {"cell_angstrom": [10.5, 10.5, 29.0], "elements": "O O O O O Si Si Si Si O Si Si O O O O O O O O Si Si O O Si Si O O O O Si O O Si Si O O Si O O Si Si Si Si O Si O O O O O O Si Si O O O Si O O O O O Si O O O O O Si O O Hf O Hf Hf Hf Hf O O O O O O O O O O O Hf O O O O O O O O O O O O O O Hf Hf Hf O O O O O Hf Hf Hf O O O O O Hf Hf Hf Hf Hf Hf O Hf O Hf Hf O O O O O Hf Hf O O Hf O O O Tl Ho Ho O O O O O Ho O Ho Tl O Tl Tl O", "tags": "0110100111100100111001010110001111000011111110111000011100000000001110012211112111212112212221211212122112122121212112121221222211221111212221121111111111111111", "positions_angstrom": [[1.5, 6.109, 8.551], [0.13, 1.753, 11.571], [9.232, 9.909, 11.955], [9.453, 1.032, 5.224], [1.996, 7.717, 12.004], [4.208, 8.184, 6.229], [9.647, 2.476, 6.019], [9.18, 5.756, 11.219], [2.115, 8.827, 10.888], [3.592, 9.345, 10.348], [7.139, 4.242, 9.485], [3.072, 6.487, 8.418], [7.533, 4.379, 7.92], [8.023, 6.353, 12.143], [8.498, 3.562, 5.606], [2.8, 2.696, 7.543], [2.088, 1.535, 9.753], [3.842, 4.326, 11.097], [8.309, 0.199, 14.259], [9.347, 2.106, 7.582], [7.524, 4.675, 6.334], [1.682, 1.285, 11.318], [7.769, 8.031, 7.663], [3.912, 3.901, 13.719], [6.704, 9.218, 7.693], [0.32, 7.223, 8.915], [7.024, 8.745, 13.048], [3.265, 4.152, 5.459], [8.193, 6.123, 5.95], [9.105, 8.671, 5.423], [3.981, 3.23, 12.282], [5.464, 2.581, 12.184], [9.237, 0.624, 9.7], [6.447, 1.849, 11.137], [9.963, 10.041, 5.736], [0.976, 9.902, 5.216], [5.645, 8.907, 6.508], [2.952, 1.328, 8.408], [5.768, 0.408, 10.871], [2.336, 5.648, 14.865], [8.484, 9.418, 13.343], [4.707, 5.696, 10.77], [9.258, 0.868, 11.301], [3.838, 5.071, 14.82], [9.705, 6.704, 9.951], [2.338, 2.895, 5.987], [7.947, 1.712, 11.733], [3.7, 6.608, 9.887], [8.48, 4.49, 10.378], [3.351, 7.867, 7.582], [0.69, 3.065, 5.854], [9.98, 10.101, 7.358], [4.397, 5.188, 6.097], [4.882, 10.112, 9.78], [5.869, 9.067, 9.065], [4.918, 6.294, 14.661], [5.934, 4.643, 5.894], [2.359, 10.478, 5.831], [3.961, 5.355, 7.666], [3.424, 9.337, 5.409], [2.252, 0.192, 7.463], [2.692, 1.472, 5.237], [4.458, 0.77, 8.672], [8.807, 7.499, 6.556], [10.143, 7.243, 7.419], [4.354, 6.725, 5.482], [1.156, 8.473, 9.563], [10.456, 5.373, 12.087], [6.604, 2.731, 9.774], [9.003, 0.622, 8.139], [7.481, 0.161, 7.71], [5.982, 5.292, 9.84], [3.946, 4.7, 23.192], [5.096, 2.949, 23.616], [7.722, 8.237, 19.487], [5.343, 3.304, 17.457], [6.622, 6.88, 13.429], [0.055, 10.141, 18.272], [10.346, 2.958, 23.62], [1.408, 10.01, 19.939], [3.394, 6.995, 17.969], [1.714, 2.934, 19.808], [2.654, 2.956, 23.567], [1.122, 8.351, 17.908], [5.416, 4.7, 21.802], [9.438, 4.327, 18.833], [9.586, 2.915, 15.827], [5.415, 8.202, 21.8], [10.342, 9.957, 23.615], [5.276, 10.016, 17.9], [7.9, 9.956, 23.566], [7.942, 8.205, 21.608], [5.417, 1.203, 21.798], [6.587, 10.011, 20.007], [2.651, 9.953, 23.563], [9.119, 9.815, 19.613], [1.629, 4.884, 17.61], [2.695, 1.208, 21.608], [9.585, 9.731, 16.538], [2.693, 8.207, 21.603], [9.508, 8.298, 13.995], [5.093, 9.952, 23.613], [5.091, 6.45, 23.615], [6.901, 2.862, 19.769], [9.02, 7.793, 16.14], [1.281, 9.958, 22.09], [2.758, 1.136, 19.342], [7.944, 4.704, 21.611], [10.342, 6.454, 23.616], [6.209, 8.25, 18.212], [7.899, 6.458, 23.566], [8.815, 7.428, 18.066], [6.535, 2.952, 22.091], [7.882, 1.03, 19.477], [1.284, 2.958, 22.092], [3.801, 9.773, 19.263], [6.929, 6.461, 20.051], [7.946, 1.208, 21.61], [4.347, 1.532, 18.116], [7.903, 2.956, 23.567], [2.557, 4.752, 19.388], [3.944, 8.201, 23.189], [9.194, 8.205, 23.194], [7.685, 4.704, 19.379], [6.53, 6.452, 22.091], [9.197, 4.704, 23.195], [2.65, 6.457, 23.559], [3.949, 1.202, 23.191], [1.652, 6.483, 20.032], [1.726, 6.775, 16.624], [6.532, 9.953, 22.09], [0.165, 8.207, 21.804], [4.332, 4.193, 19.039], [6.973, 0.576, 17.738], [7.253, 7.186, 15.44], [9.411, 1.444, 18.23], [9.198, 1.207, 23.195], [2.5, 8.204, 19.394], [0.167, 1.211, 21.804], [2.695, 4.702, 21.606], [1.28, 6.456, 22.087], [1.624, 10.221, 11.614], [6.571, 2.631, 16.052], [0.165, 4.706, 21.802], [0.496, 3.824, 9.56], [8.262, 1.242, 16.094], [0.205, 3.179, 17.607], [4.75, 9.089, 16.3], [5.194, 6.449, 12.073], [4.249, 4.466, 16.265], [10.376, 6.427, 15.796], [1.483, 1.065, 17.812], [0.814, 6.843, 13.587], [1.847, 8.159, 15.14], [5.46, 6.779, 16.869], [3.975, 9.185, 14.087], [2.768, 2.133, 12.161], [7.998, 4.23, 14.824], [0.966, -0.048, 14.825], [6.605, 4.939, 17.688]]}, "notes_on_the_results": {"known_limit": "Where our DFT code holds a lanthanide's 4f shell in the core, it uses pslibrary's PAW files with an added f projector. That projector was set by agreement with VASP, so a repeat in VASP isn't wholly independent. "}, "run_times": ["melt and quench of 2 cells with the learned potential PET-MAD, 64 runs (160 atoms): 2,707 to 10,926 s each on 4 vCPUs (AMD EPYC, Intel Xeon).", "r²SCAN relaxation in our DFT code, 126 runs (160 atoms): 123 to 1,698 s each on 16 vCPUs (AMD EPYC, Intel Xeon).", "HSE06 single point in our DFT code, 4 runs (160 atoms): 469 to 783 s each on 16 vCPUs (AMD EPYC, Intel Xeon)."]}